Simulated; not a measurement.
{"formula": "FeV3O8", "space_group": "Cm", "property": "electric field gradients and quadrupole couplings", "method": {"name": "r²SCAN+U (U = 2.5 eV on Fe and 1 eV on V)", "program": "dft", "known_error": "In our tests on 74 crystals, none a known magnet or with a U, 83 quadrupole couplings lay typically 10% from the measured ones, but small ones can be far off, and in four salts with nearly degenerate d orbitals Fe's Mössbauer splittings were mostly 1.6 to 3 times too large."}, "notes": ["The gradients are for atoms at rest. Vzz is the tensor's principal value of largest size. A coupling is the size of eQVzz/h, for the isotope's tabulated quadrupole moment Q (Stone, IAEA, INDC(NDS)-0833, 2021). A site's number counts its element's sites in the structure's order.", "The gradients are those of the magnetic state, whose order, uneven filling of the orbitals or slight distortion can give a site a gradient or an asymmetry that the structure's symmetry forbids. Where it makes a site's atoms differ, the largest is given. An NQR line leaves out the hyperfine field of that order, which would split it.", "The remaining notes are on the crystal's structure and ground state.", "In our tests on oxides, the gap in r²SCAN with a U missed measured ones by 0.5 eV on average, and was about as often too wide as too narrow.", "r²SCAN+U can choose the wrong magnetic order, or give one to a crystal that really has none."], "caution": "Some of these results are doubtful; see the notes after them.", "values": {"sites": {"Fe": {"Vzz_1e21_V_per_m2": 6.51, "asymmetry": 0.14}, "V1": {"Vzz_1e21_V_per_m2": -3.43, "asymmetry": 0.39, "Vzz_axis": "towards a neighbouring O", "isotope": "51V", "quadrupole_coupling_size_MHz": 4.31, "highest_NQR_line_MHz": 0.909}, "V2": {"Vzz_1e21_V_per_m2": -6.47, "asymmetry": 0.44, "Vzz_axis": "along b", "isotope": "51V", "quadrupole_coupling_size_MHz": 8.13, "highest_NQR_line_MHz": 1.71}, "V3": {"Vzz_1e21_V_per_m2": 4.16, "asymmetry": 0.83, "Vzz_axis": "at 14° to its shortest bond (to O)", "isotope": "51V", "quadrupole_coupling_size_MHz": 5.23, "highest_NQR_line_MHz": 1.04}, "O1": {"Vzz_1e21_V_per_m2": 1.86, "asymmetry": 0.44, "isotope": "17O", "quadrupole_coupling_size_MHz": 1.15, "highest_NQR_line_MHz": 0.332}, "O2": {"Vzz_1e21_V_per_m2": 3.42, "asymmetry": 0.06, "isotope": "17O", "quadrupole_coupling_size_MHz": 2.12, "highest_NQR_line_MHz": 0.635}, "O3": {"Vzz_1e21_V_per_m2": -3.09, "asymmetry": 0.28, "isotope": "17O", "quadrupole_coupling_size_MHz": 1.91, "highest_NQR_line_MHz": 0.565}, "O4": {"Vzz_1e21_V_per_m2": 1.56, "asymmetry": 0.05, "isotope": "17O", "quadrupole_coupling_size_MHz": 0.965, "highest_NQR_line_MHz": 0.289}, "O5": {"Vzz_1e21_V_per_m2": 2.29, "asymmetry": 0.27, "isotope": "17O", "quadrupole_coupling_size_MHz": 1.42, "highest_NQR_line_MHz": 0.42}, "O6": {"Vzz_1e21_V_per_m2": -5.45, "asymmetry": 0.99, "isotope": "17O", "quadrupole_coupling_size_MHz": 3.37, "highest_NQR_line_MHz": 0.895}, "O7": {"Vzz_1e21_V_per_m2": -5.08, "asymmetry": 0.75, "isotope": "17O", "quadrupole_coupling_size_MHz": 3.14, "highest_NQR_line_MHz": 0.866}, "O8": {"Vzz_1e21_V_per_m2": -2.39, "asymmetry": 0.89, "isotope": "17O", "quadrupole_coupling_size_MHz": 1.48, "highest_NQR_line_MHz": 0.398}}}, "structure": {"cell": {"a": 11.943, "b": 3.742, "c": 6.453, "beta": 106.49}, "sites": [["Fe", "2a", 0, 0, 0], ["V", "2a", 0.1088, 0, 0.5807], ["V", "2a", 0.303, 0, 0.0138], ["V", "2a", 0.4109, 0, 0.5895], ["O", "2a", 0.0773, 0, 0.3173], ["O", "2a", 0.1552, 0, 0.9489], ["O", "2a", 0.2607, 0, 0.6668], ["O", "2a", 0.3491, 0, 0.3227], ["O", "2a", 0.4611, 0, 0.9414], ["O", "2a", 0.5773, 0, 0.6117], ["O", "2a", 0.8397, 0, 0.0186], ["O", "2a", 0.9522, 0, 0.6481]], "relaxed_in": "r²SCAN+U (U = 2.5 eV on Fe and 1 eV on V)", "starting_structure": "a calculated one from the Alexandria database"}, "ground_state": {"method": "r²SCAN+U", "program": "dft", "energy_above_hull_meV_per_atom": 25, "magnetic_order": "antiferromagnetic"}, "notes_on_the_results": {"notes": ["By Löwdin's projections, V1's d orbitals hold 3.17 electrons, and dxy + dx²−y² − (dxz + dyz)/2 − dz² is −0.08, with z along the axis of Vzz; V2's d orbitals hold 3.16 electrons, and dxy + dx²−y² − (dxz + dyz)/2 − dz² is −0.31, with z along the axis of Vzz; V3's d orbitals hold 3.20 electrons, and dxy + dx²−y² − (dxz + dyz)/2 − dz² is +0.39, with z along the axis of Vzz. These counts move charge from anions to cations, so they compare only between sites with like neighbours, and to about 0.03 electron. A positive imbalance makes Vzz more positive, but uneven p orbitals, which aren't counted, often outweigh it.", "Where the asymmetry is near 1, Vzz's sign and axis say little.", "The remaining notes are on the crystal's structure and ground state.", "Another structure of this formula, one from Alexandria in space group P-1, lies 6 meV per atom below the crystal.", "In its magnetic order, a distortion shifts atoms by up to 0.01 Å, which is averaged out in the structure that is given.", "The electrons with a U may settle in several states, and this is the lowest that a search found in this cell."]}, "run_times": {"this_property": ["r²SCAN+U single point with electric field gradients (24 atoms, 150 k-points, spin-polarised): 57 s on 16 vCPUs (AMD EPYC).", "r²SCAN+U single point (24 atoms, 150 k-points, spin-polarised): 1.9 min on 16 vCPUs (AMD EPYC).", "Together these used 45 vCPU-minutes."]}}